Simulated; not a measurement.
{"formula": "Rb3Ca2Cl7", "space_group": "I4/mmm", "property": "orbital make-up of the electronic states", "method": {"name": "r²SCAN+rVV10, with Löwdin's projections of the states", "program": "our DFT code", "known_error": "In our tests on 61 crystals, our DFT code and VASP agreed within 0.05 eV on a centre and 1 point on a share nine times in ten, but another choice of orbitals often changes a share by 10 to 60% of itself, and typically moves a centre by 0.1 eV, or by 0.3 for an early metal's d and 0.7 for a metal's p."}, "notes": ["Our DFT code projects the states on free atoms' orbitals, made orthogonal by Löwdin's method, and our own script averages over energy, so counts and shares are approximate.", "A shell's centre is the mean energy of the middle 80% of its filled states, over all its element's atoms, and its marks are the means around their 10% and 90% points. Its count includes its share of the bonds, so a formally empty shell has one too.", "Energies are from the valence-band top, and states are counted down to −17 eV. A shell may have gaps between its marks, so its centre is a mean and needn't be a level. Weight in a distant band can pull a mark far out, and the centre too.", "The shares of the highest filled and the lowest empty state are means over any states that are degenerate with them. Those within 0.3 eV can differ, since a flatter band nearby can outweigh that state.", "The empty d shell of Ca is projected on for the shares, and not for the counts.", "The d shell of Ca is wide enough to take in part of the neighbours' states, so its weight in the filled states can be too high.", "These states are calculated without spin–orbit coupling, which would split Rb 4p.", "The remaining notes are on the crystal's structure and ground state.", "The gap of a halide in r²SCAN+rVV10 is typically 25 to 35% too narrow, by our tests."], "caution": "Some of these results are doubtful; see the notes after them.", "structure": {"cell": {"a": 5.309, "c": 26.852}, "sites": [["Rb", "2a", 0, 0, 0], ["Rb", "4e", 0, 0, 0.1816], ["Ca", "4e", 0, 0, 0.3995], ["Cl", "2b", 0, 0, 0.5], ["Cl", "4e", 0, 0, 0.3003], ["Cl", "8g", 0, 0.5, 0.0963]], "relaxed_in": "r²SCAN+rVV10", "starting_structure": "a calculated one from the Materials Project"}, "values": {"filled_shells": {"Rb 4p": {"electrons_per_atom": 6.0, "centre_eV": -8.66, "lower_mark_eV": -8.8, "upper_mark_eV": -8.6}, "Cl 3p": {"electrons_per_atom": 5.8, "centre_eV": -0.99, "lower_mark_eV": -1.9, "upper_mark_eV": -0.2}}, "shares_within_0.3_eV_of_the_valence_band_top_percent": {"Cl 3p": 98, "Ca 3d": 1, "the rest": 1}, "shares_within_0.3_eV_of_the_conduction_band_bottom_percent": {"Cl 3p": 2, "Ca 3d": 1, "the rest": 98}, "shares_of_the_highest_filled_state_percent": {"Cl 3p": 100}, "shares_of_the_lowest_empty_state_percent": {"the rest": 100}}, "ground_state": {"method": "r²SCAN+rVV10", "program": "our DFT code", "energy_above_hull_meV_per_atom": 21, "magnetic_order": "none"}, "notes_on_the_results": {"notes": ["The highest energy at which Rb 4p holds most of the states is −8.53 eV, and the next band begins 5.75 eV above that.", "The rest of the states lies in shells that aren't named, such as most elements' outer s, or in no orbital, as between the atoms. At the conduction-band bottom it is so large that the named shells are a poor description. Most metals' empty p shells aren't projected on, so their neighbours' counts and shares take in part of that weight."]}, "run_times": {"this_property": ["Our DFT code, r²SCAN+rVV10 single point with density of states, 2 runs (12 atoms, 5×5×5 k-mesh, 11×11×11 k-mesh for the density of states): 26 to 34 s each on 16 vCPUs (Intel Xeon).", "Of these, the runs added for the analysis of the shells (methods run: r²SCAN+rVV10) used 9.1 vCPU-minutes.", "Of these, the runs added for the analysis of the band edges (methods run: r²SCAN+rVV10) used 6.9 vCPU-minutes.", "A calculation may also rest on runs that weren't added for it."]}}